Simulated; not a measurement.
{"formula": "NaTlNiCl6", "space_group": "P-31c", "property": "Bader charges", "method": {"name": "r²SCAN+U+rVV10 (U = 2.4 eV on Ni), with Bader's analysis of the density", "program": "our DFT code", "known_error": "In our tests on over 100 crystals, our DFT code's and VASP's mean charges of an element differed by 0.01 e in the median, and by about 0.3 e at most, in perchlorates, where our DFT code's match a calculation with all the electrons."}, "notes": ["A Bader charge is not an oxidation state: in a salt it's usually smaller, and in an alloy it also counts how the atoms share the space.", "Our own script averages the atoms' charges, and gives any maximum of the density on a bond between two like atoms of a non-metal or metalloid to those atoms.", "The values leave out spin–orbit coupling.", "The remaining notes are on the crystal's structure and ground state.", "In our tests on five chlorides and bromides, the gap in r²SCAN with a U was up to 1.5 eV too narrow.", "r²SCAN+U+rVV10 can choose the wrong magnetic order, or give one to a crystal that really has none."], "caution": "The crystal's structure or ground state is in some doubt; see the notes after the results.", "values": {"mean_charges_e": {"Na": 0.89, "Tl": 1.41, "Ni": 1.19, "Cl": -0.58}, "mean_basin_volumes_Å3": {"Na": 9.3, "Tl": 17.6, "Ni": 10.1, "Cl": 29.4}}, "structure": {"cell": {"a": 6.414, "c": 12.013}, "sites": [["Na", "2b", 0, 0, 0], ["Tl", "2c", "1/3", "2/3", 0.25], ["Ni", "2d", "2/3", "1/3", 0.25], ["Cl", "12i", 0.0226, 0.3677, 0.6324]], "relaxed_in": "r²SCAN+U+rVV10 (U = 2.4 eV on Ni)", "starting_structure": "a calculated one from the Alexandria database"}, "ground_state": {"method": "r²SCAN+U+rVV10", "program": "our DFT code", "energy_above_hull_meV_per_atom": 2, "magnetic_order": "ferromagnetic", "kind_of_order_is_decided_in_this_method": false}, "notes_on_the_results": {"notes": ["The remaining notes are on the crystal's structure and ground state.", "The magnetic order is undecided, since the lowest states are too close to rank with confidence."]}, "run_times": {"this_property": ["Our DFT code, r²SCAN+U+rVV10 single point with Bader charges (18 atoms, 108 k-points, spin-polarised): 42 s on 16 vCPUs (Intel Xeon)."]}}